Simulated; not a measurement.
{"formula": "FeAsS", "space_group": "P2_1/c", "property": "point defect", "of": {"defect": "As vacancy"}, "method": {"name": "r²SCAN supercell at one k-point, searched from several starting structures in PBEsol, corrected for its size, and set against HSE06's band edges", "program": "VASP 6.6.1, with our DFT code for the band edges and the permittivity, our DFT code for the search for higher spins, and pydefect 0.10.1 for the correction"}, "notes": ["Charges from +3 to −3 were calculated, in a supercell of 72 atoms whose images lie 10.7 Å apart. There, at one mean-value k-point, away from Γ, VASP relaxed 25 defect structures with PBEsol, and then, with r²SCAN, the best at each charge that the defect held. A relaxation stops, often at its first step in the second functional, once it is predicted to gain under 4 meV more in the first or 8 meV in the second, and that gain is counted. One that runs out of steps may have up to 50 meV left. The size correction (after Kumagai and Oba) uses a static permittivity of 29 to 33 by axis."], "caution": "Some of these results are doubtful; see the notes after them.", "values": {"host_band_gap_eV": 1.28, "stable_charges": null, "transition_levels": [{"charges": "+1/0", "above_valence_band_eV": 0.44, "below_conduction_band_eV": 0.84}, {"charges": "0/-1", "above_valence_band_eV": 0.73, "below_conduction_band_eV": 0.55}], "formation_energy_with_fermi_level_at_valence_band_top_eV": {"+1": 2.03, "0": 2.47, "-1": 3.2, "-3": 5.79}, "formation_energy_with_fermi_level_in_mid_gap_eV": 2.47, "growth_for_these_energies": {"favours_the_defect": "most", "chemical_potentials_from_elements_at_0_K_eV": {"As": 0.0}, "in_equilibrium_with": ["elemental As"]}, "unpaired_electrons": {"+1": 2, "0": null, "-1": 2}}, "structure": {"cell": {"a": 5.697, "b": 5.643, "c": 5.714, "beta": 111.72}, "sites": [["Fe", "4e", 0.2126, 0.0087, 0.2038], ["As", "4e", 0.3527, 0.6304, 0.1288], ["S", "4e", 0.1523, 0.1304, 0.8225]], "relaxed_in": "r²SCAN", "starting_structure": "a measured one from the Crystallography Open Database"}, "ground_state": {"method": "r²SCAN", "program": "our DFT code", "energy_above_hull_meV_per_atom": 5, "magnetic_order": "none"}, "notes_on_the_results": {"notes": ["Aligned by the mean electrostatic potential, HSE06's valence-band top lies 0.34 eV below r²SCAN's, and its conduction-band bottom 0.13 eV above r²SCAN's, whose gap is 0.81 eV with the supercell's settings. Unless it is said below, a deep level stays put while those edges move, so its depth changes by that edge's shift.", "At a charge of +1, with two unpaired electrons and 56% of the atoms' spin on two Fe, its 3 nearest Fe (at first 2.37 to 2.40 Å away) move about 0.1 Å outwards, and its nearest S (at first 2.37 Å away) moves about 0.2 Å outwards. At a charge of 0, with one unpaired electron and 55% of the atoms' spin on three Fe, its 3 nearest Fe (at first 2.37 to 2.40 Å away) move about 0.1 Å outwards, and its nearest S (at first 2.37 Å away) moves about 0.05 Å outwards. At a charge of +3, with four unpaired electrons and 62% of the atoms' spin on two Fe, its 3 nearest Fe (at first 2.37 to 2.40 Å away) move about 0.1 Å outwards, and its nearest S (at first 2.37 Å away) moves about 0.25 Å outwards. At a charge of −1, with two unpaired electrons and 69% of the atoms' spin on two Fe, its 3 nearest Fe (at first 2.37 to 2.40 Å away) move about 0.1 Å outwards, and its nearest S (at first 2.37 Å away) moves about 0.15 Å inwards.", "These energies put the crystal 5 meV per atom above its competing phases of other formulas, which is within the functional's error, so it is taken as level with them, which narrows the chemical potentials' range or fixes them.", "Where a closed shell's last filled and first empty orbitals lay close in energy and were at least partly localised, our DFT code relaxed it in r²SCAN both without spin and as a triplet. For the charge of +3, where they lay 0.30 eV apart, the triplet was then relaxed in VASP too, and there it lies 0.55 eV lower than the closed shell once the spread carriers have moved with the band edges (0.21 eV lower before), and so takes its place. The same test on that triplet gave a quintet, which was then relaxed in VASP too, and there it lies 0.51 eV lower than the triplet once the spread carriers have moved with the band edges (0.17 eV lower before), and so takes its place. No state with opposed spins and no net moment was sought.", "No figures are given for its capture of a hole at a charge of −1, since the runs don't settle how much energy the atoms then give to phonons.", "The spin isn't settled, since with three unpaired electrons the charge of 0 lies only about 0.02 eV higher than with one.", "This method gives each carrier all of its band edge's move from r²SCAN to HSE06, or none of it, though a carrier may really take a part. Carriers that several atoms near the defect share are given none, which may leave the calculated state too low at a charge of +3 and +2. Carriers in a wide orbital are given all of it, which raises the calculated state by 0.3 eV at a charge of +2 and 0.1 eV at −3, and may be too much. So the energy at a charge of +3 or +2 turns on that, and isn't settled. That leaves the list of stable charges and the level (+3/+1) unsettled.", "These further numbers aren't settled. A state at a charge of −2 isn't counted, since a carrier is too loosely held for this method to be trusted on its energy. If it is counted, then by r²SCAN's own states, at +3, +2, +1, 0, −1, −2 and −3, (−1/−2) lies 0.10 eV below the conduction-band bottom. A carrier in a wide orbital is counted from its band edge there, and moves with it from r²SCAN to HSE06. The energy of so spread an electron depends on the cell. At its one k-point, the perfect crystal's lowest empty level lies 0.09 eV above the conduction-band bottom.", "The charge +2 misses being stable by 0.34 eV. But its hole is taken to move with the valence-band top from r²SCAN to HSE06, which adds 0.34 eV, while those at +3 aren't, in much the same structure. So it may be stable, and its energy and levels aren't settled. Whether a charge more positive than +1 is stable isn't known, since that turns on an energy that this method can't give.", "These numbers aren't settled, and are only for information. The charges that came out stable are +3, +1, 0 and −1. With the Fermi level at the valence-band top, the formation energy came out at 1.22 eV at a charge of +3 and 1.96 eV at +2. Counted from the valence-band top, the runs put the level (+3/+1) at 0.40 eV.", "At a charge of −3, where it isn't stable, the last carriers may be the band's own, which only so small a cell holds near the defect. Each charge's spin was chosen at a k-point that splits degenerate levels, and in PBEsol unless another came close there or a triplet was run as above, so a higher one may be the true one. HSE06 may make the gap of a non-magnetic compound of Fe far too wide, as it does pyrite's by over 1 eV, so levels may lie nearer one edge or both than is given. The edges' error also passes into the formation energies of charged states, and of those with a shallow or localised carrier.", "The remaining notes are on the crystal's structure and ground state.", "At its size, the gap in r²SCAN is typically 20 to 40% too narrow, by our tests, and can be under half the real one."], "on_the_method": {"known_error": "This sort of defect wasn't checked systematically, but donors' levels deeper than 0.1 eV were 0.4 eV from measured ones on average, and anion vacancies' 0.6 eV; formation energies were 0.5 eV off for Schottky and Frenkel pairs, nearly all in halides, and a like calculation of neutral oxygen vacancies was 0.8 eV off."}}, "run_times": {"this_property": ["Our DFT code, r²SCAN single point (12 atoms, 48 k-points): 8 s on 4 vCPUs (AMD EPYC).", "Our DFT code, HSE06 single point with band energies (12 atoms, 96 k-points, bands at 7 k-points): 3.3 min on 16 vCPUs (AMD EPYC).", "Our DFT code, HSE06 single point (12 atoms, 96 k-points): 1.8 min on 16 vCPUs (AMD EPYC).", "Our DFT code, r²SCAN single point with band energies (12 atoms, 5×5×5 k-mesh, bands at 4 k-points): 16 s on 4 vCPUs (AMD EPYC).", "Our DFT code, r²SCAN DFPT Γ-point phonons, permittivity and Born charges with their ground state (12 atoms, 150 k-points, further k-points of its own for the field's response): 57 s on 16 vCPUs (AMD EPYC).", "pydefect, finite-size charge corrections, 35 runs: 2 to 4 s each on 4 vCPUs, summing to 91 s.", "Our DFT code, r²SCAN relaxation of a supercell's atoms, to compare its spins, 4 runs (71 atoms, 1 k-point): from 89 s (2 steps) to 27 min (spin-polarised, 4 steps) on 4 vCPUs (Intel Xeon), summing to 59 min.", "Its runs, timed or not, include those on the perfect crystal, and any on an element, but not those behind its hull of competing phases."]}}